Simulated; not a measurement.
{"formula": "V2CuAu", "space_group": "P4mm", "property": "electric field gradients and quadrupole couplings", "method": {"name": "r²SCAN", "program": "dft", "known_error": "These runs use the DFT code's usual PAW data, as the ground state did."}, "notes": ["The gradients are for atoms at rest. Vzz is the tensor's principal value of largest size. A coupling is the size of eQVzz/h, for the isotope's tabulated quadrupole moment Q (Stone, IAEA, INDC(NDS)-0833, 2021). A site's number counts its element's sites in the structure's order.", "Spin–orbit coupling is left out, which can move the gradients at and beside Au. In our tests it moved some heavy elements' by next to nothing, and Bi's in Bi₂Se₃ by over half.", "The gradients are those of the magnetic state, whose order, uneven filling of the orbitals or slight distortion can give a site a gradient or an asymmetry that the structure's symmetry forbids. Where it makes a site's atoms differ, the largest is given. An NQR line leaves out the hyperfine field of that order, which would split it.", "The remaining notes are on the crystal's structure and ground state.", "r²SCAN can give a metal moments that are too large, or that the real one lacks, and can choose the wrong order."], "caution": "Some of these results are doubtful; see the notes after them.", "structure": {"cell": {"a": 3.144, "c": 5.805}, "sites": [["V", "1a", 0, 0, 0], ["V", "1b", 0.5, 0.5, 0.2561], ["Cu", "1a", 0, 0, 0.4786], ["Au", "1b", 0.5, 0.5, 0.7366]], "relaxed_in": "r²SCAN", "starting_structure": "a calculated one from the Alexandria database"}, "values": {"sites": {"V1": {"Vzz_1e21_V_per_m2": -0.49, "asymmetry": 0.0, "isotope": "51V", "quadrupole_coupling_size_MHz": 0.611, "highest_NQR_line_MHz": 0.131}, "V2": {"Vzz_1e21_V_per_m2": -0.43, "asymmetry": 0.0, "isotope": "51V", "quadrupole_coupling_size_MHz": 0.543, "highest_NQR_line_MHz": 0.116}, "Cu": {"Vzz_1e21_V_per_m2": -1.75, "asymmetry": 0.0, "isotope": "63Cu", "quadrupole_coupling_size_MHz": 9.29, "highest_NQR_line_MHz": 4.64}, "Au": {"Vzz_1e21_V_per_m2": -14.1, "asymmetry": 0.0, "Vzz_axis": "along c (towards a neighbouring V)", "isotope": "197Au", "quadrupole_coupling_size_MHz": 187, "highest_NQR_line_MHz": 93.5}}}, "ground_state": {"method": "r²SCAN", "program": "dft", "energy_above_hull_meV_per_atom": 77, "magnetic_order": "ferrimagnetic"}, "notes_on_the_results": {"notes": ["By Löwdin's projections in the DFT code, Au's d orbitals hold 9.61 electrons, and dxy + dx²−y² − (dxz + dyz)/2 − dz² is +0.06, with z along the axis of Vzz. These counts move charge from anions to cations, so they compare only between sites with like neighbours, and to about 0.03 electron. A positive imbalance makes Vzz more positive, but uneven p orbitals, which aren't counted, often outweigh it.", "The gradient at Au is less sure than the known error says. Those of linear gold(I) were 11 to 38% too small, and those of square-planar gold(III) up to 1.9 mm/s off, most of all where the measured one is near zero.", "At V1, V2 and Cu, a coarser mesh of k-points may change the gradient by up to a quarter, or by 0.04 × 10²¹ V/m² where it is small."]}, "run_times": {"this_property": ["r²SCAN single point with electric field gradients (4 atoms, 16,848 k-points, spin-polarised): 3.3 min on 16 vCPUs (Intel Xeon).", "r²SCAN single point with electric field gradients on a coarser k-mesh as a check (4 atoms, 6,480 k-points, spin-polarised): 85 s on 4 vCPUs (Intel Xeon).", "r²SCAN single point (4 atoms, 3,600 k-points, spin-polarised): 2.3 min on 4 vCPUs (AMD EPYC).", "Together these used 67 vCPU-minutes."]}}